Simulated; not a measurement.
{"formula": "ThS2Cl2", "space_group": "C2/m", "property": "spin–orbit splittings at the band edges", "method": {"name": "r²SCAN with spin–orbit coupling", "program": "dft", "known_error": "In our tests on 11 semiconductors with no atom heavier than tellurium, r²SCAN's split-off energies were typically 5% under the measured ones (in Carrier and Wei, arXiv:cond-mat/0403409), while its gaps are usually too narrow, and its spin splittings have had only one test against measurement (Sakano et al., arXiv:1205.3005)."}, "notes": ["The bands, and so the gap, were made self-consistent with spin–orbit coupling, with no atom moved.", "The crystal has an inversion, which with time reversal keeps every level twofold, so no band's spins are split.", "Coordinates of k are in the reciprocal axes of the conventional cell.", "The remaining notes are on the crystal's structure and ground state.", "The gap in r²SCAN+rVV10 is typically 20 to 30% too narrow, by our tests."], "caution": "The crystal's structure or ground state is in some doubt; see the notes after the results.", "structure": {"cell": {"a": 6.875, "b": 13.14, "c": 6.668, "beta": 111.35}, "sites": [["Th", "4g", 0, 0.1459, 0], ["S", "4i", 0.1411, 0, 0.3351], ["S", "4i", 0.326, 0, 0.1462], ["Cl", "8j", 0.2664, 0.2943, 0.2512]], "relaxed_in": "r²SCAN+rVV10", "starting_structure": "a calculated one from the Alexandria database"}, "values": {"r²SCAN_gap_without_the_coupling_eV": 2.3, "r²SCAN_gap_with_the_coupling_eV": 2.3, "valence_top_at": "near k = (0.19, 0.75, −0.19)", "conduction_bottom_at": "near k = (0.51, 0, −0.56)", "valence_spin_splitting_meV": 0, "valence_spin_splitting_coefficient_α_eV_Å": 0, "conduction_spin_splitting_meV": 0, "conduction_spin_splitting_coefficient_α_eV_Å": 0}, "ground_state": {"method": "r²SCAN+rVV10", "program": "dft", "energy_above_hull_meV_per_atom": 55, "magnetic_order": "none"}, "notes_on_the_results": {"notes": ["Without the coupling, neither edge is a threefold level that lies clear of the other bands, so no split-off energy is given.", "The remaining notes are on the crystal's structure and ground state.", "The crystal's relaxation moved far from the starting structure."]}, "run_times": {"this_property": ["r²SCAN single point, 2 runs (10 atoms): 11 s (36 k-points) and 18 s (135 k-points) on 4 vCPUs (Intel Xeon).", "r²SCAN single point with band energies, 2 runs (10 atoms, 36 k-points): 10 s (bands at 21 k-points) and 20 s (bands at 66 k-points) on 4 vCPUs.", "r²SCAN+SOC single point with band energies (10 atoms, 36 k-points, with a search for the band edges over many further k-points): 9 s on 16 vCPUs (AMD EPYC).", "Together these used 6.3 vCPU-minutes."]}}